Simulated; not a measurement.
{"formula": "Zr3Ni6As5", "space_group": "Pmmn", "property": "Bader charges", "method": {"name": "r²SCAN, with Bader's analysis of the density", "program": "our DFT code", "known_error": "In our tests on over 100 crystals, our DFT code's and VASP's mean charges of an element differed by 0.01 e in the median, and by about 0.3 e at most, in perchlorates, where our DFT code's match a calculation with all the electrons."}, "notes": ["Sites are numbered by element in the order of the structure's list, and are given only where an element's atoms differ by 0.05 e or more.", "A Bader charge is not an oxidation state: in a salt it's usually smaller, and in an alloy it also counts how the atoms share the space.", "Our own script averages the atoms' charges, and gives any maximum of the density on a bond between two like atoms of a non-metal or metalloid to those atoms.", "Electrons between the atoms, as in an electride, count as an atom's unless the density has a maximum there."], "structure": {"origin_choice": 2, "cell": {"a": 3.742, "b": 11.521, "c": 9.43}, "sites": [["Zr", "2a", 0.25, 0.25, 0.2431], ["Zr", "4e", 0.25, 0.5909, 0.2536], ["Ni", "2b", 0.25, 0.75, 0.0235], ["Ni", "2b", 0.25, 0.75, 0.5103], ["Ni", "4e", 0.25, 0.083, 0.4993], ["Ni", "4e", 0.25, 0.57, 0.8886], ["As", "2a", 0.25, 0.25, 0.6466], ["As", "4e", 0.25, 0.1223, 0.9737], ["As", "4e", 0.25, 0.5823, 0.6488]], "relaxed_in": "r²SCAN", "starting_structure": "a calculated one from the Alexandria database"}, "values": {"mean_charges_e": {"Zr": 1.67, "Ni": -0.18, "As": -0.78}, "charges_of_unlike_sites_e": {"Ni1": -0.27, "Ni2": -0.12, "Ni3": -0.11, "Ni4": -0.24, "As1": -0.95, "As2": -0.63, "As3": -0.84}, "mean_basin_volumes_Å3": {"Zr": 14.0, "Ni": 12.1, "As": 17.7}}, "ground_state": {"method": "r²SCAN", "program": "our DFT code", "energy_above_hull_meV_per_atom": 23, "magnetic_order": "none"}, "run_times": {"this_property": ["Our DFT code, r²SCAN single point with Bader charges (28 atoms, 216 k-points): 39 s on 16 vCPUs (AMD EPYC)."]}}